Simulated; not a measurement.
{"material": "amorphous Si₈₄Ba₆Al₅B₅ oxynitride with 22% N", "nominal_atomic_percent": {"Al": 1.85, "B": 1.85, "Ba": 2.22, "N": 13.86, "O": 49.14, "Si": 31.08}, "how_its_cells_were_made": "The learned potential PET-MAD-S 1.6 cooled 6 melts of about 99 atoms (starting temperature 4300 to 4500 K) at 120 K/ps, with its pressure corrected to DFT's, to 45% of their starting temperature, and then to 300 K in a few ps. VASP, in r²SCAN+rVV10 without spin, then relaxed each glass's atoms and volume at 0 K. Springs kept the hot anions from pairing. So fast a quench leaves more disorder than a real glass has, and the composition may really crystallise or unmix.", "caution": "Some of these results are doubtful; see the notes after them.", "cell": "Number 1 of 6. One cell's values scatter about the glass's.", "atoms_in_the_cell": {"Al": 2, "B": 2, "Ba": 2, "N": 14, "O": 49, "Si": 31}, "structure": {"method": "A learned potential's quench, last relaxed in r²SCAN+rVV10 by our DFT code.", "cubic_cell_side_angstrom": 11.153, "positions_angstrom": {"Al": [[9.1, 6.85, 1.48], [4.91, 0.62, 11.07]], "B": [[8.4, 5.8, 3.83], [8.46, 1.71, 9.85]], "Ba": [[1.51, 8.84, 1.74], [6.38, 4.21, 7.73]], "N": [[0.55, 0.33, 9.53], [10.29, 1.04, 2.31], [4.74, 10.75, 6.99], [10.79, 9.84, 5.37], [5.92, 2.01, 0.68], [8.62, 1.46, 0.1], [6.71, 9.15, 8.42], [2.2, 2.59, 9.57], [7.26, 1.59, 3.33], [1.1, 1.24, 5.3], [5.61, 6.72, 6.76], [5.82, 5.9, 0.66], [7.82, 6.02, 2.69], [8.98, 0.95, 5.01]], "O": [[9.68, 9.44, 9.03], [10.24, 10.34, 0.25], [1.01, 1.69, 0.54], [5.64, 0.16, 9.6], [8.24, 10.65, 1.9], [3.84, 4.41, 8.56], [2.17, 10.41, 4.37], [1.42, 5.11, 9.12], [5.93, 8.57, 0.1], [3.54, 8.5, 6.06], [3.91, 4.0, 1.04], [3.65, 6.26, 2.19], [2.01, 3.32, 6.88], [3.93, 8.91, 1.86], [9.08, 5.48, 4.87], [7.52, 2.76, 9.7], [8.16, 7.03, 0.05], [3.02, 6.65, 7.7], [6.19, 1.65, 6.03], [3.39, 6.21, 4.98], [4.61, 1.89, 2.81], [10.43, 5.78, 1.6], [8.26, 9.61, 4.37], [2.02, 1.33, 2.78], [6.38, 6.64, 9.3], [10.99, 1.9, 7.4], [0.89, 8.85, 10.41], [1.93, 10.33, 7.0], [3.77, 1.29, 5.06], [8.03, 3.28, 5.72], [9.32, 3.2, 3.55], [6.62, 8.76, 2.59], [1.18, 4.52, 0.41], [4.26, 2.18, 7.55], [8.52, 10.26, 6.85], [1.39, 5.74, 3.02], [3.44, 6.14, 10.52], [7.75, 4.01, 0.98], [9.15, 1.18, 8.85], [10.87, 3.72, 5.65], [3.96, 9.24, 8.66], [0.46, 3.4, 2.53], [3.32, 4.02, 3.6], [9.34, 8.32, 2.34], [5.81, 4.23, 2.83], [10.8, 3.08, 9.73], [5.53, 10.91, 1.5], [3.19, 0.41, 10.92], [8.25, 7.55, 7.56]], "Si": [[7.37, 2.65, 0.22], [5.43, 9.17, 1.56], [7.47, 1.78, 5.09], [10.73, 1.6, 8.92], [0.71, 2.55, 6.25], [8.43, 9.16, 8.02], [0.55, 4.87, 1.88], [6.6, 7.12, 10.86], [1.06, 3.84, 10.08], [0.65, 1.87, 2.08], [3.01, 3.05, 8.14], [2.95, 5.62, 3.54], [4.68, 1.12, 6.37], [4.39, 3.47, 2.52], [1.03, 10.61, 5.63], [9.42, 3.84, 5.01], [3.99, 6.97, 6.36], [6.76, 5.04, 1.79], [4.13, 5.61, 0.75], [2.93, 5.73, 9.0], [1.84, 1.1, 10.4], [5.99, 1.26, 2.21], [6.59, 7.5, 7.87], [9.27, 10.41, 5.42], [9.09, 1.56, 3.4], [8.15, 9.29, 2.82], [5.37, 10.15, 8.52], [9.39, 0.26, 1.04], [10.97, 9.9, 9.97], [3.4, 9.67, 7.15], [2.4, 0.87, 4.28]]}}, "density": {"method": "The volume that VASP's r²SCAN+rVV10 gave after the learned potential's quench.", "known_error": "It was 4% from the measured density (root mean square) in 45 oxide glasses and dense films.", "g_per_cm3": 2.63}, "thermal_conductivity": {"method": "Calculated by the harmonic theory of Allen and Feldman, in r²SCAN+rVV10 without spin, by our plane-wave PAW DFT code. That relaxed the cell's atoms again at its volume, to 0.003 eV/Å, and found its force constants by perturbation theory, at 500 eV and Γ. They were interpolated to 4×4×4 wavevectors, with the long-ranged forces of the Born charges. A mode's diffusivity sums its couplings to the others by the heat flux, and we gave that sum's delta function a Gaussian's standard deviation of 1.6 meV, which is four spacings of the lower half of the modes. The modes have Bose–Einstein statistics, and the structure is frozen at every temperature. Anharmonicity, the long free paths of sound waves, any electrons' heat and a film's interfaces are left out.", "known_error": "It usually reads low, and it failed its check on films. For about 55 bulk oxide glasses at room temperature, it gave a median 0.8 of the measured value, and 0.65 to 1.1 for eight in ten. About a quarter of those were measured as diffusivities, which we multiplied by our own heat capacities. For 19 oxide and nitride films the median was 0.8 too, but that range was 0.5 to 1.6, and it predicted the changes between one laboratory's films no better than assuming none. In–Zn and In–Ga–Zn oxides read 0.45 to 0.75, and no oxide of Hf or Zr could be checked. Other temperatures are nearly unchecked, and the cold values can be much lower still, as Si₃N₄'s was at 100 K.", "at_300_k_w_per_m_k": 0.838, "along_x_y_and_z_at_300_k_w_per_m_k": [0.952, 0.671, 0.892], "by_temperature_w_per_m_k": {"100 K": 0.391, "150 K": 0.561, "200 K": 0.683, "250 K": 0.771, "300 K": 0.838, "400 K": 0.93, "500 K": 0.988, "600 K": 1.02}}, "dielectric_response": {"method": "Perturbation theory in r²SCAN+rVV10 by our DFT code, on a shifted 2×2×2 mesh, with the ions' part from the harmonic modes at Γ. One soft mode can dominate that part in a cell.", "known_error": "These weren't themselves checked against measurements. In 356 oxide cells both constants were a median 2% above those of a method in VASP, whose static constant erred by about 25% against measured oxides. That one was 1.6 to 1.8 times too high for five of nine films with much La or Zr, and only 0.4 to 0.6 of the four highest measured constants, those of Nb₂O₅, SrTa₂O₆, LaLuO₃ and a bismuth borate.", "electronic_dielectric_constant": 2.57, "static_dielectric_constant": 5.71, "mean_born_charges_e": {"Al": 2.7, "B": 1.84, "Ba": 2.66, "N": -1.98, "O": -1.71, "Si": 3.13}}, "notes_on_the_results": {"caution": ["In this cell, as last relaxed in r²SCAN+rVV10 by our DFT code, boron has only two neighbours within 2 Å at 1 of 2 sites. The learned potential's fast quench often leaves such atoms, which a real glass needn't have. In r²SCAN+rVV10, cells with them typically have a harmonic mode at 1,800 to 2,100 cm⁻¹, which cells without them lack."]}, "run_times": ["r²SCAN+rVV10 relaxation, perturbation theory with a field and Allen–Feldman sums in our DFT code (100 atoms): 390 s on 16 vCPUs (AMD EPYC)."]}